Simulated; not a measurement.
{"material": "amorphous Ge₂₃As₁₈Sb₁₈Se₄₁", "nominal_atomic_percent": {"As": 18.0, "Ge": 23.0, "Sb": 18.0, "Se": 41.0}, "how_its_cells_were_made": "A learned potential (a NEP) cooled 6 melts of about 100 atoms (starting temperature 1200 K) at 0.7 K/ps, under 0.3 GPa, and another, PET-MAD, annealed them. VASP, in r²SCAN+rVV10 without spin, then relaxed each glass's atoms and volume at 0 K. The melts were cooled under a load, which was chosen to bring six trial glasses near their measured densities. So fast a quench leaves more disorder than a real glass has, and the composition may really crystallise or unmix.", "cell": "Number 6 of 6. One cell's values scatter about the glass's.", "atoms_in_the_cell": {"As": 18, "Ge": 23, "Sb": 18, "Se": 41}, "structure": {"method": "A learned potential's quench, last relaxed in r²SCAN+rVV10 by our DFT code.", "cubic_cell_side_angstrom": 14.236, "positions_angstrom": {"As": [[2.61, 8.73, 1.26], [1.69, 7.67, 9.72], [6.65, 11.67, 11.61], [8.51, 8.84, 14.04], [3.38, 3.36, 12.65], [6.7, 8.76, 8.24], [12.86, 5.49, 9.72], [10.08, 7.89, 9.72], [13.78, 3.28, 10.21], [6.9, 2.79, 8.85], [2.78, 4.14, 8.83], [9.48, 1.73, 2.87], [7.27, 10.38, 1.35], [0.18, 6.47, 8.15], [7.59, 0.51, 1.73], [7.49, 0.4, 9.11], [1.54, 6.51, 11.88], [11.1, 1.88, 1.0]], "Ge": [[12.65, 8.28, 7.94], [4.5, 2.36, 9.12], [14.11, 0.7, 8.8], [6.21, 12.14, 3.33], [3.16, 4.99, 1.28], [2.61, 13.03, 9.14], [1.71, 4.18, 11.07], [0.51, 7.48, 1.38], [7.64, 5.92, 4.24], [7.01, 9.31, 12.12], [8.59, 12.45, 1.35], [2.58, 1.08, 5.73], [13.01, 2.15, 5.36], [12.93, 8.88, 12.53], [8.47, 3.83, 2.07], [11.24, 13.75, 0.47], [11.69, 0.35, 8.01], [2.49, 5.15, 5.69], [5.07, 1.0, 0.36], [7.98, 5.58, 13.08], [7.66, 7.82, 10.29], [4.12, 1.47, 11.33], [13.33, 6.52, 11.91]], "Sb": [[2.43, 8.61, 3.96], [1.21, 11.02, 1.09], [13.6, 2.06, 2.13], [2.3, 1.57, 0.06], [6.84, 2.8, 6.13], [11.97, 5.12, 13.73], [10.4, 5.6, 8.35], [9.31, 9.41, 7.66], [12.68, 12.1, 11.49], [10.0, 0.31, 10.11], [4.03, 6.46, 9.11], [8.77, 9.4, 3.36], [9.6, 13.45, 5.15], [4.05, 11.13, 12.11], [2.99, 12.95, 2.39], [12.88, 9.54, 4.41], [6.51, 11.37, 8.97], [12.25, 2.58, 12.27]], "Se": [[6.36, 4.3, 3.05], [4.13, 3.09, 5.63], [11.02, 10.25, 12.24], [10.84, 12.2, 2.29], [9.33, 13.18, 13.38], [0.64, 12.74, 7.94], [13.04, 3.94, 3.84], [13.29, 0.24, 4.0], [2.31, 14.08, 11.27], [0.53, 11.14, 3.62], [7.61, 5.33, 6.54], [2.83, 2.77, 2.31], [8.09, 3.41, 13.98], [11.49, 6.74, 6.29], [11.52, 12.58, 6.64], [9.71, 5.62, 3.11], [11.0, 2.19, 6.6], [4.9, 12.71, 0.65], [8.03, 11.24, 5.12], [3.52, 10.87, 9.43], [10.15, 2.85, 10.79], [9.17, 11.45, 9.29], [10.12, 6.23, 12.29], [6.31, 0.33, 3.74], [6.69, 5.69, 11.08], [0.59, 2.33, 6.94], [14.19, 9.66, 6.56], [6.08, 0.73, 12.32], [3.49, 6.17, 3.55], [0.65, 5.21, 0.81], [7.13, 7.0, 0.53], [7.56, 14.15, 6.76], [6.68, 8.09, 4.13], [0.37, 10.34, 11.62], [4.75, 8.66, 12.57], [3.87, 6.97, 6.6], [13.33, 13.3, 13.74], [12.79, 8.67, 0.71], [4.05, 11.57, 4.36], [0.02, 7.33, 3.8], [4.0, 0.33, 7.78]]}}, "density": {"method": "The volume that VASP's r²SCAN+rVV10 gave after the learned potential's quench.", "known_error": "It was about 4% under the measured density in 32 chalcogenide glasses and films.", "g_per_cm3": 4.86}, "thermal_conductivity": {"method": "Calculated by the harmonic theory of Allen and Feldman, in r²SCAN+rVV10 without spin, by our plane-wave PAW DFT code. That relaxed the cell's atoms again at its volume, to 0.003 eV/Å, and found its force constants by perturbation theory, at 300 eV and Γ. They were interpolated to 4×4×4 wavevectors, with the long-ranged forces of the Born charges. A mode's diffusivity sums its couplings to the others by the heat flux, and we gave that sum's delta function a Gaussian's standard deviation of 0.4 meV, which is four spacings of the lower half of the modes. The modes have Bose–Einstein statistics, and the structure is frozen at every temperature. Anharmonicity, the long free paths of sound waves, any electrons' heat and a film's interfaces are left out.", "known_error": "It usually reads low, and it failed its check on changes. For about 35 chalcogenide glasses and films at room temperature, it gave a median of about 0.75 of the measured value, and 0.6 to 1.15 for eight in ten. Most bulk selenides read about 0.7, as did Ge₂Sb₂Te₅, the best-measured film, while one laboratory's films and two Te-rich glasses mostly read high. It followed the changes among bulk Ge–Ga–Se glasses, but among like tellurides it did worse than assuming none. Other temperatures are unchecked, and many such glasses soften or crystallise below 600 K.", "at_300_k_w_per_m_k": 0.147, "along_x_y_and_z_at_300_k_w_per_m_k": [0.128, 0.163, 0.15], "by_temperature_w_per_m_k": {"100 K": 0.133, "150 K": 0.141, "200 K": 0.144, "250 K": 0.146, "300 K": 0.147, "400 K": 0.148, "500 K": 0.148, "600 K": 0.149}}, "dielectric_response": {"method": "Perturbation theory in r²SCAN+rVV10 by our DFT code, on one shifted k-point, with the ions' part from the harmonic modes at Γ. One soft mode can dominate that part in a cell.", "known_error": "These weren't checked against measurements, and defect levels in a quenched cell's gap can inflate them. In 99 chalcogenide cells the electronic constant was a median 6% above that of a method in VASP, and the static one 9%. In this cell, the program warned that the k-points may be too few for this response.", "electronic_dielectric_constant": 10.8, "static_dielectric_constant": 17.7, "mean_born_charges_e": {"As": -0.39, "Ge": 1.95, "Sb": 1.94, "Se": -1.77}}, "run_times": ["r²SCAN+rVV10 relaxation, perturbation theory with a field and Allen–Feldman sums in our DFT code (100 atoms): 1,068 s on 16 vCPUs (AMD EPYC)."]}